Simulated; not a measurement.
{"formula": "Bi2Fe2Al2O9", "space_group": "Pbam", "property": "relaxed structure and formation energy", "method": {"name": "r²SCAN+U (U = 2.5 eV on Fe)", "program": "dft", "known_error": "On oxides and halides with a U in our tests, it missed measured formation enthalpies by 0.03 eV per atom and volumes by 1% on average. Its competing phases and elements may have used any of our builds. Put on one zero, their energies agreed within 0.13 meV per atom in nine of ten, but about one magnetic run in fifty ended in another state."}, "notes": ["A learned potential took the relaxation's first steps, and DFT finished it. No distortion of lower symmetry was looked for, except any that an order of spins or orbitals brings, so the crystal may be unstable against one.", "The values with spin–orbit coupling rest on a further run, with no atom moved and the spins started along c. All the others leave it out. In our tests on four compounds of Pb, formation energies lay 0.12 eV per atom below measured enthalpies on average without the coupling, and 0.03 below with it.", "The hull is built from a list of measured and predicted phases of these elements, in the same method. Most of those were relaxed by a learned potential and then loosely by DFT, which in a few left the potential's cell as it was.", "The energies of the metals with a U, and of O₂, F₂ and Cl₂, each have a shift that is fitted to measured formation enthalpies.", "A label such as O1 counts that element's sites, in the structure's order.", "The formation energy is relative to rhombohedral Bi, Fe's fitted energy, fcc Al and O₂'s fitted energy.", "Its gap is called direct or indirect in the zone of the magnetic cell, which is twice as large as the crystal's primitive cell and folds its bands.", "In our tests on oxides, the gap in r²SCAN with a U missed measured ones by 0.5 eV on average, and was about as often too wide as too narrow.", "With spin–orbit coupling a gap in r²SCAN+U is usually too narrow, so it needn't be nearer the real one than the gap without.", "r²SCAN+U can choose the wrong magnetic order, or give one to a crystal that really has none."], "caution": "Some of these results are doubtful; see the notes after them.", "structure": {"cell": {"a": 7.912, "b": 8.279, "c": 5.814}, "sites": [["Bi", "4g", 0.1703, 0.335, 0], ["Fe", "4h", 0.1521, 0.6663, 0.5], ["Al", "4e", 0, 0, 0.2565], ["O", "2d", 0, 0.5, 0.5], ["O", "4g", 0.1397, 0.0748, 0], ["O", "4h", 0.1255, 0.0908, 0.5], ["O", "8i", 0.1318, 0.8054, 0.2416]], "relaxed_in": "r²SCAN+U (U = 2.5 eV on Fe)", "before_relaxation": {"source": "a calculated one from the Alexandria database", "space_group": "Pbam", "cell": {"a": 7.987, "b": 8.409, "c": 5.892}, "sites": [["Bi", "4g", 0.1712, 0.3336, 0], ["Fe", "4h", 0.1527, 0.6675, 0.5], ["Al", "4e", 0, 0, 0.2568], ["O", "2d", 0, 0.5, 0.5], ["O", "4g", 0.1412, 0.0722, 0], ["O", "4h", 0.1258, 0.0898, 0.5], ["O", "8i", 0.1293, 0.8049, 0.2423]]}}, "values": {"formation_energy_eV_per_atom": -2.155, "energy_above_hull_meV_per_atom": 17, "band_gap_eV": 3.28, "gap_is_direct": true, "least_direct_gap_eV": 3.28, "density_g_per_cm3": 6.34, "volume_Å3_per_atom": 12.7, "magnetic_order": "antiferromagnetic", "kind_of_order_is_decided_in_this_method": true, "net_moment_μB_per_formula_unit": 0.0, "formation_energy_with_spin_orbit_eV_per_atom": -2.099, "band_gap_with_spin_orbit_eV": 3.1, "dimensions_of_bonding": 3, "is_polar": false, "nearest_neighbours_Å": {"Fe–O": 1.83, "Al–O": 1.89, "Bi–O": 2.12}, "neighbours": {"Bi": "6 O (3 at 2.12 to 2.17, 1 at 2.49 and 2 at 3.01 Å) [4 more O at 3.48 to 3.56 Å]", "Fe": "4 O (1 at 1.83, 1 at 1.87 and 2 at 1.90 Å) [FeO₄ tetrahedron, angles 105 to 114°]", "Al": "6 O (2 at 1.89, 2 at 1.92 and 2 at 1.96 Å) [AlO₆ octahedron, angles 81 to 99°]", "O1": "2 Fe at 1.83 Å (180° apart)", "O2": "2 Al at 1.96 Å (99° apart) and 2 Bi at 2.17 and 2.49 Å", "O3": "1 Fe at 1.87 Å and 2 Al at 1.89 Å", "O4": "1 Fe at 1.90 Å, 1 Al at 1.92 Å and 2 Bi at 2.12 and 3.01 Å"}, "shortest_distances_of_other_pairs_Å": {"Al–Al": 2.83, "Bi–Al": 3.3, "Fe–Al": 3.33, "Bi–Fe": 3.52, "Fe–Fe": 3.66, "Bi–Bi": 3.84}, "lowest_mixture_of_other_formulas": [{"formula": "Bi2Al4O9", "space_group": "Pbam", "share_of_atoms": 0.5, "formation_energy_eV_per_atom": -2.75, "structure_is_from": "the Materials Project"}, {"formula": "Fe2O3", "space_group": "R-3c", "share_of_atoms": 0.333, "formation_energy_eV_per_atom": -1.703, "structure_is_from": "the Materials Project"}, {"formula": "Bi2O3", "space_group": "P2_1/c", "share_of_atoms": 0.167, "formation_energy_eV_per_atom": -1.373, "structure_is_from": "the Materials Project"}], "energy_above_that_mixture_meV_per_atom": 17}, "notes_on_the_results": {"notes": ["Through its 6 O, Bi shares edges with 2 Bi and 4 Al, and corners with 2 Bi (Bi–O–Bi 136°) and 4 Fe. Through its 4 O, Fe shares corners with 4 Bi, 1 Fe (Fe–O–Fe 180°) and 4 Al. Through its 6 O, Al shares edges with 4 Bi and 2 Al, and corners with 4 Fe.", "Another structure of this formula, one from the Materials Project in space group Pbam too, lies 2 meV per atom above the crystal, which counts as a tie, and its volume is about 2% larger.", "Occupations of the d shells' natural orbitals, out of 1 for each spin, with U = 2.5 eV on Fe: Fe, majority 1.00 × 2, 0.99 × 3 and minority 0.22, 0.21 × 2, 0.12, 0.10.", "Its band edges weren't searched for again with spin–orbit coupling, so its gap with that may be too wide."]}, "run_times": {"relaxation_and_ground_state": ["The learned potential PET-OMat, first guess at the structure, which DFT may not use (30 atoms): 16 s on 4 vCPUs (AMD EPYC).", "r²SCAN+U single point, 8 runs (30 atoms): from 23 s (16 k-points, spin-polarised, light settings) to 52 s (24 k-points, spin-polarised) on 4 vCPUs (Intel Xeon), summing to 4.4 min.", "r²SCAN+U single point, 10 runs (spin-polarised): from 14 s (60 atoms, 8 k-points, light settings) to 51 s (60 atoms, 72 k-points) on 16 vCPUs (Intel Xeon), summing to 4.2 min.", "r²SCAN+U relaxation, 2 runs (spin-polarised): 20 s (30 atoms, 24 k-points, 6 steps) and 49 s (60 atoms, 18 k-points, 5 steps) on 16 vCPUs (Intel Xeon).", "r²SCAN+U single point with band energies, 3 runs (60 atoms, spin-polarised): from 39 s (8 k-points, bands at 12 k-points) to 2.5 min (72 k-points, bands at 47 k-points) on 16 vCPUs (Intel Xeon), summing to 4.0 min.", "r²SCAN+U+SOC single point with band energies (60 atoms, 8 k-points, bands at 12 k-points): 2.4 min on 16 vCPUs (Intel Xeon).", "Together these used 3.4 vCPU-hours."]}}